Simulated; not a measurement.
{"formula": "V2Se9", "space_group": "C2/c", "property": "dielectric response", "method": {"name": "r²SCAN+rVV10 finite displacements for the vibrations and the Born charges, by forces and Berry phases, and PBEsol+U (U = 2.4 eV on V) perturbation theory for the electronic permittivity, at 0 K, in its magnetic order and averaged over that order's domains", "program": "dft", "known_error": "In our tests on magnetic insulators, nearly all with a U, PBEsol's electronic permittivity on its own structures was typically 17% above the measured one (17 crystals, whose mean errors ran from 5 to 40%), and in CrN, where it stood in as it does here, both permittivities were about 35% above those of one measured film, but no tested crystal was made of layers or chains."}, "notes": ["The indices and the reflectance, at normal incidence, hold well below the gap and above the vibrations, and the polarisability is by Clausius and Mossotti's relation. A single permittivity is a mean over directions, and the single index and the reflectance follow from the mean electronic permittivity. The principal indices are listed lowest first, and the birefringence is their spread.", "Tensors have x along a and y in the plane of a and b, and a Born tensor is that of the atom at its site's listed position, with a row for each direction of the field. An element's sites are numbered in the structure's order.", "The listed frequencies are harmonic, at Γ and transverse, with each degenerate set given once. Stability away from Γ wasn't calculated.", "The remaining notes are on the crystal's structure and ground state.", "Without a U, the gap in r²SCAN+rVV10 of a compound with moments on an open d shell can be several times too narrow.", "r²SCAN+rVV10 can choose the wrong magnetic order, or give one to a crystal that really has none."], "caution": "Some of these results are doubtful; see the notes after them.", "values": {"static_permittivity": 13.3, "electronic_permittivity": 10.0, "ionic_permittivity": 3.24, "refractive_index": 3.17, "principal_refractive_indices": [2.74, 3.175, 3.537], "birefringence": 0.797, "reflectance_below_the_gap": 0.271, "electronic_polarisability_Å3_per_formula_unit": 48.5, "static_permittivity_tensor": [[11.3, 0, -1.6], [0, 7.79, 0], [-1.6, 0, 20.7]], "electronic_permittivity_tensor": [[10.3, 0, 0.7], [0, 7.51, 0], [0.7, 0, 12.3]], "born_charges_e": [{"site": "V", "mean": 0.81, "tensor": [[1.66, 0.11, 0.41], [0.43, 0.18, 0.25], [0.73, 0.15, 0.59]]}, {"site": "Se1", "mean": 0.45, "tensor": [[-0.15, 0, -1.56], [0, -1.26, 0], [-1.95, 0, 2.75]]}, {"site": "Se2", "mean": -0.61, "tensor": [[-0.49, 0.12, 0.88], [0.22, 0.54, 0.08], [1.01, 1.05, -1.88]]}, {"site": "Se3", "mean": -0.32, "tensor": [[-0.67, -0.48, -0.04], [0.02, -0.15, 0.03], [0.01, -0.11, -0.15]]}, {"site": "Se4", "mean": 0.04, "tensor": [[-0.32, 0.22, -0.26], [0.28, 0.11, -0.75], [-0.59, -0.54, 0.32]]}, {"site": "Se5", "mean": -0.14, "tensor": [[-0.1, 0.05, -0.21], [-0.15, -0.05, 0.41], [-0.18, 0.15, -0.26]]}], "infrared_active_frequencies_cm-1": [38, 46, 62, 87, 91, 95, 105, 113, 117, 117, 120, 131, 137, 138, 141, 147, 148, 164, 178, 183, 266, 269, 289, 293, 294, 299, 321, 324, 344, 345], "permittivity_that_each_adds": [0.01, 0.83, 0.14, 1.18, 0.0, 0.63, 0.01, 0.0, 0.11, 0.0, 0.04, 0.0, 0.01, 0.0, 0.04, 0.02, 0.01, 0.01, 0.01, 0.02, 0.01, 0.0, 0.06, 0.0, 0.01, 0.0, 0.06, 0.0, 0.01, 0.0], "other_optical_frequencies_cm-1": [18, 51, 51, 62, 75, 84, 96, 97, 108, 108, 119, 122, 125, 126, 136, 141, 146, 146, 147, 153, 157, 175, 179, 262, 262, 273, 283, 311, 313, 316, 320, 329, 333], "highest_polar_longitudinal_frequency_cm-1": 345}, "structure": {"cell": {"a": 10.705, "b": 12.461, "c": 8.146, "beta": 94.73}, "sites": [["V", "8f", 0.126, 0.2328, 0.4117], ["Se", "4e", 0, 0.0852, 0.25], ["Se", "8f", 0.0599, 0.1512, 0.9609], ["Se", "8f", 0.1011, 0.3109, 0.1093], ["Se", "8f", 0.1658, 0.341, 0.676], ["Se", "8f", 0.2396, 0.4139, 0.4441]], "relaxed_in": "r²SCAN+rVV10", "starting_structure": "a guess, made by putting other elements into another crystal's structure, and relaxing or resizing it with learned potentials"}, "ground_state": {"method": "r²SCAN+rVV10", "program": "dft", "energy_above_hull_meV_per_atom": 0, "magnetic_order": "antiferromagnetic"}, "notes_on_the_results": {"notes": ["Perturbation theory here doesn't take r²SCAN with spin, so the electronic permittivity is PBEsol+U's, on the same structure. HSE06 gave no electronic permittivity. The response to a field didn't converge with the k-points of our usual mesh, and no finer one was run. So PBEsol stood in for HSE06, with a U of 2.4 eV on V. In our tests PBEsol+U's value was 8 to 34% above HSE06's in seven magnets, and 81% in one with a narrow gap, so it doesn't compare well with another crystal's in HSE06.", "Of the 3.24 that the ions add to the mean permittivity, 1.18 comes from the vibration at 87 cm⁻¹ (kinetic energy 94% Se), 0.83 from that at 46 cm⁻¹ (91% Se) and 0.63 from that at 95 cm⁻¹ (100% Se). The polar vibrations' mean frequency, weighted by what each adds and taken over inverse squares, is 69 cm⁻¹.", "The lowest optical vibration's kinetic energy is 100% Se, and the highest one's 54% Se and 46% V.", "The lowest frequency is too near zero to tell whether the crystal would distort, since for such a vibration a real one under 20 cm⁻¹ can't be told from an imaginary one.", "With so narrow a gap the electronic permittivity can be far off.", "The structure's symmetry forbids piezoelectricity.", "For comparison, the crystal was relaxed again and calculated wholly in PBEsol, with a U of 2.4 eV on V, without dispersion forces. Its volume there is 1.1% smaller. Its gap on the k-mesh is then 0.83 eV. That gives a mean electronic permittivity of 10.64 and a static one of 14.4, with the lowest vibration at 3i cm⁻¹. That relaxation, and any run in PBEsol with phonons or Berry phases, count in this record's times, but not in its values.", "The remaining notes are on the crystal's structure and ground state.", "The crystal's relaxation began in space group P-1 with 22 atoms in the primitive cell, and ended within 0.03 Å of the higher symmetry of space group C2/c."]}, "run_times": {"this_property": ["r²SCAN+rVV10 finite-difference Γ-point phonons with their ground state (44 atoms, 24 k-points, spin-polarised): 76 min on 16 vCPUs (AMD EPYC).", "r²SCAN+rVV10 single point with Berry-phase polarisation, 67 runs (44 atoms, 60 k-points, spin-polarised): 87 s to 13 min each on 16 vCPUs, summing to 4.6 h.", "HSE06 single point (44 atoms, 8 k-points, spin-polarised): 3.1 min on 16 vCPUs (AMD EPYC).", "HSE06 DFPT permittivity and Born charges with their ground state (44 atoms, 8 k-points, spin-polarised): 8.8 h on 32 vCPUs (Intel Xeon).", "PBEsol+U single point, 4 runs (44 atoms, spin-polarised): from 15 s (12 k-points) to 3.2 min (48 k-points) on 16 vCPUs, summing to 5.6 min.", "PBEsol+U search for the lowest filling of the orbitals (44 atoms, 4 k-points, spin-polarised, light settings): 94 s on 4 vCPUs (Intel Xeon).", "PBEsol+U single point with band energies, 5 runs (44 atoms, 40 k-points, spin-polarised): from 65 s (bands at 15 k-points) to 8.3 min (bands at 39 k-points) on 16 vCPUs, summing to 24 min.", "PBEsol+U DFPT permittivity and Born charges with their ground state (44 atoms, 24 k-points, further k-points of its own for the field's response, spin-polarised): 18 min on 16 vCPUs (Intel Xeon).", "PBEsol+U relaxation, 2 runs (44 atoms, spin-polarised): 62 s (40 k-points, 2 steps) and 1.9 min (24 k-points, 11 steps) on 16 vCPUs (AMD EPYC).", "PBEsol+U DFPT Γ-point phonons, permittivity and Born charges with their ground state (44 atoms, 24 k-points, 32-point k-mesh for the density and further k-points of its own for the field's response, spin-polarised): 24 min on 32 vCPUs (Intel Xeon).", "Together these used 403 vCPU-hours."]}}